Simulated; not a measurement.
{"formula": "U2Am3O10", "space_group": "C2/m", "property": "Bader charges", "method": {"name": "r²SCAN+U (U = 1 eV on uranium), with Bader's analysis of the density", "program": "our DFT code", "known_error": "In our tests on over 100 crystals, our DFT code's and VASP's mean charges of an element differed by 0.01 e in the median, and by about 0.3 e at most, in perchlorates, where our DFT code's match a calculation with all the electrons."}, "notes": ["A Bader charge is not an oxidation state: in a salt it's usually smaller, and in an alloy it also counts how the atoms share the space.", "Our own script averages the atoms' charges, and gives any maximum of the density on a bond between two like atoms of a non-metal or metalloid to those atoms.", "Electrons between the atoms, as in an electride, count as an atom's unless the density has a maximum there.", "The values leave out spin–orbit coupling.", "The remaining notes are on the crystal's structure and ground state.", "Nearly all the compounds of Am from which the hull is built are copies of like elements' compounds, so a missing competing phase is likelier than usual.", "A partly filled 5f shell has several states in r²SCAN, and a calculation can end in one that is up to 0.1 eV per atom above the lowest, with another gap and another ranking of the magnetic orders. In our tests against measurement, r²SCAN bound trivalent americium too weakly, by about 0.8 eV for each Am atom, and tetravalent by 0.4. So it can make americium divalent where it really isn't.", "The ground state's moments on uranium and americium are the spins alone, without the orbital moments that spin–orbit coupling brings. The real moments on uranium and americium, and their order, may be quite different, or they may vanish.", "r²SCAN+U can choose the wrong magnetic order, or give one to a crystal that really has none."], "caution": "The crystal's structure or ground state is in some doubt; see the notes after the results.", "structure": {"cell": {"a": 11.914, "b": 5.408, "c": 8.463, "beta": 133.2}, "sites": [["U", "4i", 0.1979, 0, 0.7969], ["Am", "2a", 0, 0, 0], ["Am", "4i", 0.3993, 0, 0.5971], ["O", "4h", 0, 0.2346, 0.5], ["O", "8j", 0.1046, 0.249, 0.8931], ["O", "8j", 0.2042, 0.2574, 0.2911]], "relaxed_in": "r²SCAN+U (U = 1 eV on uranium)", "starting_structure": "a guess, made by putting other elements into another crystal's structure, with its cell estimated from like compounds, by learned potentials and a fit to DFT's volumes"}, "values": {"mean_charges_e": {"U": 2.86, "Am": 2.21, "O": -1.24}, "mean_basin_volumes_Å3": {"U": 14.8, "Am": 16.0, "O": 12.1}}, "ground_state": {"method": "r²SCAN+U", "program": "our DFT code", "energy_above_hull_meV_per_atom": 8, "magnetic_order": "ferromagnetic"}, "notes_on_the_results": {"notes": ["The remaining notes are on the crystal's structure and ground state.", "r²SCAN puts the filled 5f levels of americium too high and the empty ones too low, which can close a gap, and then makes its magnetic order unreliable. Such salts are usually insulators, so the real crystal may well have a gap."]}, "run_times": {"this_property": ["Our DFT code, r²SCAN+U single point with Bader charges (15 atoms, 576 k-points, spin-polarised): 3.0 min on 16 vCPUs (Intel Xeon)."]}}